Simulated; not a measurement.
{"film": "RuSi", "face": "CsCl-type RuSi(110)", "precursor": "RuO4", "co_reactants": ["SiH4", "H2"], "about": "A calculated cycle of thermal atomic layer deposition (ALD), in growth on one face of the film itself, so it says nothing of nucleation on another material. Its values are calculated, and use a measurement only where they say so. The precursor and the process may never have been tried, and volatility wasn't calculated. * marks an adsorbed species, (g) a gas and (s) a solid. Formulas show which atoms are joined, and no multiple bonds.", "caveat": "In rev-vdW-DF2's tests of this slab with Cl, CO and an adatom, a finer k-mesh than the energies' moved an energy of adsorption by up to 0.03 eV (1.5%), a wider cell (where the site was the same) by 0.02 eV (1.1%), and more held layers by 0.04 eV (2.2%), where the percentages are of those energies' mean size. The film is taken to be this form of the crystal, though it may grow in another, or be amorphous.", "conditions": "RuO4 at 10 Pa for 2 s, then SiH4 at 100 Pa for 10 s, then H2 at 100 Pa for 10 s, each followed by 5 s in vacuum.", "method": {"slab": "The slab was cut from the crystal at rev-vdW-DF2's lattice (a = 2.931 Å), and is 6.3 Å thick, with its lowest 50% of atoms held and Ru and Si outermost. In rev-vdW-DF2 it had the lowest surface energy of 8 endings of 5 low-index faces that aren't polar, each in its smallest cell, at chemical potentials midway between those of the film's equilibria with its two neighbouring solids.", "dft": "Plane-wave PAW DFT in our DFT code. Each adsorbed fragment and each step was calculated alone on a slab about 11 to 14 Å wide. Learned potentials proposed poses and paths, and rev-vdW-DF2 gave the structures and the adsorbates' harmonic vibrations. r²SCAN+rVV10, optB88-vdW and RPBE are single points on those. optB88-vdW is close kin to rev-vdW-DF2, so their agreement shows little. RPBE has no dispersion, and can leave a molecule unbound on those structures, which acts as a false barrier to its landing, so its kinetics means little for bulky precursors.", "network": "The steps were listed by rule: the loss of each ligand, the scissions of small fragments, chosen transfers of H and of ligands, and the ways to volatile products. A step outside that list may be faster. A metal complex or silane that any of our cycles doses is taken only in the pose in which it lands, even where a step makes it on the face. Some have a form that is lower by 0.2 to about 2 eV, so such a step can be far too slow.", "rates": "Harmonic transition-state theory, on the adsorbates' own modes less a saddle's lowest, with those under 50 cm⁻¹ raised to that, and ideal gases with their full entropy. There's no tunnelling, and equivalent paths count once. Diffusion and a molecule's landing in its adsorbed state are assumed to have no barrier. An atom joins or leaves a solid, with no barrier, as a bare adatom. On a flat face a lone one usually lies well above the solid, so the last ligand may leave more easily at a real step or island. A metal atom can also do so with one of the face's O, as at a kink, and in a further run with one halogen. Either can give etching, which may or may not be real. Where DFT's layers of a compound film's own elements, or of Al or Zn, gather into islands, atoms also pass straight between those and the solids, which can speed etching as well as growth, though a step's values are a lone adatom's. Other atoms first have to leave theirs.", "simulation": "Our own mean-field rate equations, with 15 sites a nm² and nothing fitted to measurements, ran from the clean face for up to 100 cycles. Residues can go on building up for thousands, so even a growth that isn't marked as still changing may later fall, or stop. By-products never return, one with a metal, Si or B but no C or H leaves no faster than its vapour pressure in that functional allows (where it isn't also a reactant, and the calculated solids and 100 Pa of O2 can make it up; RPBE's is often many powers of ten above the others', and can give false etching), and the face keeps its structure. In a cycle, residues stay on top and block the face, and a solid that their chemical potentials favour is only noted. The precursor was also run by itself, on the steps that all its cycles on this face share, and once more with its metal's carbides, nitrides, oxides and phosphides free to grow and one atomic layer of the film within reach. Any carbon of its own can also become graphite, with no barrier, in a third such run, and in no other. In those three its own O, and its N except on a nitride, are crowded as its other fragments are. No other solid has a surface of its own, so the model can miss the growth of an oxide that ends a real window. The cycles ended sooner only where they repeated exactly, or were very slow to integrate. Any others are marked as still changing if their deposit varied by over 5% plus 0.005 atoms a nm² in the last 30, unless they swing. A swing's mean can depend on the time steps. The metal and each calculated compound of the film's two elements can grow, with no barrier to nucleation or to mixing, though a bare metal atom reaches a compound only through its pure solid, and one atomic layer of the earlier film can react in each cycle, or in the whole of a reactant's run by itself. Many windows rest on that depth. Si or B that nothing takes up stays adsorbed, so its dose limits itself by assumption. Bare foreign adatoms that are under 1e-20 a site name no solid, unless the face also holds islands of them, or bare carbon chains.", "crowding": "A fragment's binding weakens as in DFT's layers of it, or of one with the same two or more atoms other than H, and steeply beyond the densest, which a small cell can make too sharp for a large ligand. Any other, and NH3, is raised by the layer's spreading pressure times its van der Waals footprint, and if it's volatile by at most its binding. Any attraction in DFT's layers is left out, unless single atoms gather into islands. A gas with a calculated vapour pressure counts as volatile above 1e-4 Pa, a sharp switch that can itself start or stop the growth. Only this cycle's own layers lend their curves, so another cycle on this face may crowd the same fragment differently. A molecule that may lie on top of the layer takes almost no room, so one that evaporates slowly can pile up past a layer. A metal complex's saddle is raised as its reactants are, and any other by the mean of its two sides. There are no hydrogen bonds between unlike species, so NH3 and H2O are hindered too much. In 5678 of our rev-vdW-DF2 calculations of a fragment or a saddle in a layer of another, made after this rule was chosen, the mean rise was 0.52 eV, and 0.80 eV by this rule, whose mean error was 0.50 eV (77% of the rises' mean size). 40% of those layers were of O, CO, Cl or F, and 75% on pure metals. A full layer can jam, since a step's products need their whole size in it, which can give a false lack of growth. Growth can be very sensitive to those sizes: making one residue 7% smaller cut one cycle's a hundredfold, and giving fragments that differ only in H their own sizes, in place of one, moved some onsets by over 200 K, in several functionals alike. The model also assumes that H crowds only H, that bare metal atoms crowd only each other, that a co-reactant's own O, N, halogen, Si, B, Al or Zn species crowd only each other (but for O beside a halide or oxide precursor), and that all the rest crowd each other. In DFT's layers those groups do crowd each other. The assumption stands in for a real layer's defects and for reactions on top of it, so the groups' amounts can add up to more than a real face holds. One further run has a single group."}, "checks_against_measurements": ["This model missed our pass mark against published processes (70% of each outcome right, and temperatures within 50 K, better than guessing their median and 75% in order). So did an earlier version, whose cases guided its changes. It ran at its own doses, on flat faces, and is fitted to no case, but wasn't built blind to any. Growth counted, self-limited or not, at any temperature that the paper tried, unless one foreign solid stayed favoured. The figures are rev-vdW-DF2's. Its new cases are too few for a pass. Of 6 processes that grew the metal, it grew it in 3, but all of those are just old cases with one more dose. In 6 that grew an oxide or a nitride, it grew no metal, but nothing else either. For 7 precursors, its temperatures of decomposition were a mean 219 K from the published ones (42% of the absolute temperature; +162 K with its sign), or 120 K (23%; +40 K) if their carbon can become graphite, against 85 K for guessing their median. Many of the published ones are only upper bounds, and one is disputed. On the old cases, which are no test of the changes, it grew the metal in 19 of the 24 that did (RPBE in 4, and rev-vdW-DF2 in 2 if every adsorbate crowds every other), and wrongly in 3 of the 11 that didn't. It was off by 78 K (16%; +58 K) in 18 lowest reported temperatures of growth, against 47 K for guessing, and by 267 K (50%; +255 K) in 8 of decomposition, or 126 K (24%; +37 K) with graphite, against 86 K. Temperatures outside 50 to 650 °C count as those ends, and without graphite 9 of the 15 precursors didn't decompose below 650 °C. Most of the processes that grew the metal burn the ligands of Ru, Rh or Ir, and none confirms the model's growth from a chloride, or of a silicide or an aluminide.", "Against the tabulated enthalpies of 26 whole reactions of 12 precursors (halides, carbonyls and RuO₄), for each molecule of precursor, the mean absolute error was 1.57 eV (47% of the mean size) in rev-vdW-DF2, 1.59 (47%) in r²SCAN+rVV10, 1.94 (57%) in optB88-vdW and 1.76 (52%) in RPBE. Every one was too far uphill in every method, so the methods' spread doesn't show this error. VASP repeated three of them in all but RPBE, and was a further 0.05 to 0.36 eV uphill (2% to 13% of the error). In rev-vdW-DF2, 93 differences between them of over 0.3 eV (5.1 on average) were 15% off, and 95% had the right sign. So rev-vdW-DF2 missed our pass mark (0.5 eV and 15%). For 3 that burn two precursors' ligands, the mean absolute error was 5.53 eV (8.9% of the mean size) in rev-vdW-DF2, 4.46 (7.1%) in r²SCAN+rVV10, 5.67 (9.1%) in optB88-vdW and 4.88 (7.8%) in RPBE. So rev-vdW-DF2 missed our pass mark (the same).", "Against 15 barriers of small molecules on Ru, Rh, Ir and NiAl, derived from measurements (three are those of functionals that match molecular beams, one of them RPBE), the mean absolute error was 0.41 eV (46% of the mean size) in rev-vdW-DF2, 0.50 (55%) in r²SCAN+rVV10, 0.35 (39%) in optB88-vdW and 0.16 (18%) in RPBE. On average rev-vdW-DF2 put the 7 from the gas 0.56 eV (77%) too low, the 5 splittings on the surface 0.29 eV (31%) too low and the 3 recombinations 0.28 eV (22%) too high. In rev-vdW-DF2, 29 differences between them of over 0.2 eV (0.87 on average) were 58% off, and 86% had the right sign. So rev-vdW-DF2 missed our pass mark (0.2 eV and 25%, with differences under 50% off and 85% right in sign). RPBE met it. Trends between faces are barely tested. No measured case had a halogen, a precursor or a large ligand, or was on Mo or a silicide.", "Against 9 binding energies of H, O and small molecules on Ru, Rh and Ir, derived from measurements, the mean absolute error was 0.33 eV (29% of the mean size) in rev-vdW-DF2, 0.49 (43%) in r²SCAN+rVV10, 0.33 (29%) in optB88-vdW and 0.29 (25%) in RPBE. In rev-vdW-DF2, all of them were too strong. RPBE's error is mostly that of NH₃ and two alkanes, which it binds too weakly or not at all. In rev-vdW-DF2, 7 differences between them of over 0.2 eV (0.61 on average) were 25% off, and 100% had the right sign. So rev-vdW-DF2 missed our pass mark (0.2 eV and 25%, with differences under 50% off and 85% right in sign). Trends between faces are barely tested. No measured case had a halogen, a precursor or a large ligand, or was on Mo or a compound."], "this_network": {"fragments": 24, "steps": {"with a saddle": 25, "with no saddle on their lowest proposed path": 2, "left out for want of a value": 4}, "layers": 7, "species_left_out_for_want_of_a_value": ["RuO3*"], "left_out": ["RuO3(OH)* → RuO3* + OH*", "RuO3(OH)* + H* → RuO3* + H2O*", "RuO3* → RuO2* + O*", "RuO4* → RuO3* + O*"]}, "how_steps_are_given": "Each functional's list is the reaction energy and the barrier (electronic, in eV), and log10 of the rate constant per second at 200, 300 and 400 °C. All are for the bare face, and count from reactants that lie apart, so crowding changes them. A rate is the constant times each reactant's coverage, and a landing's is for one site at its dose's pressure. The bonds and the prefactor are rev-vdW-DF2's, and the prefactor goes with the electronic barrier at 300 °C. The lists of fastest steps rank only scissions, chosen transfers and desorption, and not additions or most other reverse steps, which may be faster.", "cycle": {"no_result": "The steps that have a value don't close into a cycle that gives only the film and gases."}, "competing_reactions": {"fastest_steps_of_each_reactant_and_ligand": {"RuO4*": [{"step": "RuO4* → RuO4(g)", "rev-vdW-DF2": [4.74, 4.74, -32.5, -23.8, -17.7], "r²SCAN+rVV10": [5.44, 5.44, -39.9, -29.9, -22.9], "optB88-vdW": [5.25, 5.25, -37.9, -28.3, -21.6], "RPBE": [3.15, 3.15, -15.5, -9.8, -5.8], "log10_prefactor": 17.9}], "SiH4*": [{"step": "SiH4* → SiH3* + H*, with no saddle by assumption", "note": "Many starts of SiH4* fell apart as they relaxed on the learned potential PET-MAD, so the simulation lets it split and rejoin with no saddle, beside any path that has one. DFT didn't test that.", "reaction_energy_eV": {"rev-vdW-DF2": 0.0, "r²SCAN+rVV10": 0.05, "optB88-vdW": -0.03, "RPBE": 0.03}}, {"step": "SiH4* → SiH3* + H*", "rev-vdW-DF2": [0.0, 0.35, 10.1, 10.7, 11.2], "r²SCAN+rVV10": [0.05, 0.44, 9.2, 9.9, 10.5], "optB88-vdW": [-0.03, 0.36, 10.1, 10.7, 11.2], "RPBE": [0.03, 0.41, 9.6, 10.3, 10.8], "bonds_at_the_saddle": "Si–H 3.26 Å", "log10_prefactor": 13.9}, {"step": "SiH4* → SiH4(g)", "rev-vdW-DF2": [1.57, 1.57, -0.4, 2.4, 4.4], "r²SCAN+rVV10": [1.78, 1.78, -2.7, 0.5, 2.8], "optB88-vdW": [1.37, 1.37, 1.7, 4.2, 5.9], "RPBE": [0.94, 0.94, 6.3, 7.9, 9.1], "log10_prefactor": 16.2}], "H2*": [{"step": "H2* → 2 H*", "rev-vdW-DF2": [-0.1, 0.09, 12.7, 12.8, 12.8], "r²SCAN+rVV10": [-0.07, 0.09, 12.7, 12.8, 12.8], "optB88-vdW": [-0.12, 0.12, 12.4, 12.5, 12.6], "RPBE": [-0.05, 0.1, 12.6, 12.7, 12.8], "bonds_at_the_saddle": "H–H 1.32 Å", "log10_prefactor": 13.6}, {"step": "H2* → H2(g)", "rev-vdW-DF2": [0.35, 0.35, 11.5, 12.1, 12.4], "r²SCAN+rVV10": [0.48, 0.48, 10.1, 10.9, 11.4], "optB88-vdW": [0.26, 0.26, 12.5, 12.8, 13.1], "RPBE": [0.13, 0.13, 13.0, 13.1, 13.1], "log10_prefactor": 15.1}, {"step": "H2* + O* → OH* + H*", "rev-vdW-DF2": [-0.05, 0.77, 4.9, 6.3, 7.2], "r²SCAN+rVV10": [0.1, 0.88, 3.7, 5.3, 6.4], "optB88-vdW": [-0.19, 0.76, 5.0, 6.3, 7.3], "RPBE": [-0.36, 0.73, 5.3, 6.6, 7.5], "bonds_at_the_saddle": "H–H 0.96 Å, H–O 1.41 Å", "log10_prefactor": 13.0}]}, "by_thermodynamics": {"about": "Each reactant's most favourable overall reaction by itself or with the film, whatever its rate, among the calculated solids and this network's gases, by rev-vdW-DF2's free energy at 300 °C.", "RuO4": {"reaction": "2 RuSi(s) + RuO4(g) → 2 SiO2(s) + 3 Ru(s)", "electronic energy, and free energy at 200, 300 and 400 °C with each gas at 1 bar, in eV": {"rev-vdW-DF2": [-11.73, -10.51, -10.29, -10.06], "r²SCAN+rVV10": [-12.92, -11.7, -11.47, -11.25], "optB88-vdW": [-12.42, -11.2, -10.97, -10.75], "RPBE": [-9.77, -8.55, -8.32, -8.1]}, "agreement": "The functionals agree on the sign at 300 °C, where they differ by up to 3.15 eV, or 31% of its mean size."}, "SiH4": {"reaction": "2 RuSi(s) + SiH4(g) → Ru2Si3(s) + 2 H2(g)", "electronic energy, and free energy at 200, 300 and 400 °C with each gas at 1 bar, in eV": {"rev-vdW-DF2": [-0.82, -1.31, -1.4, -1.49], "r²SCAN+rVV10": [-0.67, -1.16, -1.25, -1.34], "optB88-vdW": [-0.82, -1.3, -1.39, -1.49], "RPBE": [-0.56, -1.05, -1.14, -1.23]}, "agreement": "The functionals agree on the sign at 300 °C, where they differ by up to 0.26 eV, or 20% of its mean size."}, "H2": "none"}, "decomposition_in_the_gas": {"method": "Single points in Gaussian bases in our DFT code, on PBE0-D3(BJ) structures, for the single steps that a search with the learned potential OrbMol-v2 found likeliest. Saddles have transition-state theory's rates, and bonds that break without one a ceiling, from rejoining at every collision. The rates are for 10 Pa of the vapour in 100 Pa of N2, and are forward ones alone, so less is lost where the products rejoin. Surfaces, chains and routes of several steps aren't counted, and can be far faster. Against 5 measured rates of silanes' and aluminium alkyls' eliminations at high pressure, the rates were off by a mean factor of 18.1 in ωB97M-V, 19.8 in PBE0-D3(BJ) and 86.0 in r²SCAN-D4. As free-energy barriers, in ωB97M-V, 8 differences between them of over 0.2 eV (0.68 on average) were 29% off, and 100% had the right sign. So ωB97M-V missed our pass mark (tenfold, with differences under 50% off and 85% right in sign). No transition metal's rate was checked, nor the slowing at low pressure. These rates aren't in the simulation.", "RuO4": {"fastest_at_400_°C": "RuO4 → RuO3 + O", "doubts": ["Some of these results are doubtful; see the notes after them."], "log10 of a ceiling on the calculated channels' forward rate per second at 200, 300 and 400 °C": {"ωB97M-V": [-20.2, -14.3, -10.3], "PBE0-D3(BJ)": [-25.2, -18.4, -13.7], "r²SCAN-D4": [-33.4, -25.1, -19.3], "ωB97M(2)": [-27.5, -20.3, -15.3], "CCSD(T)": [-25.0, -18.2, -13.6]}, "notes_on_the_results": {"doubts": ["The total lacks RuO4 → RuO2 + O2, which has no rate but may be faster."]}}, "SiH4": {"fastest_at_400_°C": "SiH4 → SiH2 + H2", "doubts": ["This molecule is one of the check's. At 837 °C and high pressure, ωB97M-V's rate for single molecules is 7.4 times too slow."], "log10 of the calculated channels' forward rate per second at 200, 300 and 400 °C": {"ωB97M-V": [-13.9, -9.4, -6.3], "PBE0-D3(BJ)": [-14.8, -10.2, -6.9], "r²SCAN-D4": [-15.2, -10.5, -7.2], "ωB97M(2)": [-14.9, -10.2, -7.0], "CCSD(T)": [-14.4, -9.8, -6.7]}}, "H2": {"fastest_at_400_°C": "H2 → 2 H", "log10 of a ceiling on the calculated channels' forward rate per second at 200, 300 and 400 °C": {"ωB97M-V": [-39.8, -31.6, -25.8], "PBE0-D3(BJ)": [-38.0, -30.1, -24.5], "r²SCAN-D4": [-39.4, -31.3, -25.6], "ωB97M(2)": [-39.8, -31.6, -25.8], "CCSD(T)": [-40.2, -31.9, -26.1]}}}}, "simulated_growth": {"no_result": "Whether it grows is unknown, since a step or a species that a cycle may need has no value."}}